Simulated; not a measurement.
{"formula": "TlCl", "space_group": "Pm-3m", "property": "the optical frequencies, with the atoms that move in each", "method": {"name": "lattice dynamics at Γ, starting from the crystal as relaxed in PBE0", "program": "our DFT code", "run_in": "PBE0", "as_run": ["Our DFT code calculated the vibrations at Γ by perturbation theory in PBE0, for the relaxed crystal."], "in_general": "The harmonic frequencies at the zone centre of the primitive cell are calculated in the ground state's own method and magnetic order, for a metal or an insulator. They leave out the longitudinal shift, anharmonicity and the rest of the zone, so they can't show that a crystal is stable. Against 15 or more crystals' measurements, r²SCAN's and HSE06's highest frequency was typically 2 or 3% off, more if soft. Our DFT code gives the force constants, or VASP the forces on displaced atoms, from which our own scripts take them. The scripts impose the crystal's symmetry and the acoustic sum rule, and find the modes."}, "notes": ["Our DFT code calculated the vibrations at Γ by perturbation theory in PBE0, for the relaxed crystal."], "values": {"lowest_optical_vibration_at_Γ_in_cm⁻¹": 27, "highest_vibration_at_Γ_without_the_longitudinal_shift_in_cm⁻¹": 27}, "structure": {"cell": {"a": 3.875}, "sites": [["Tl", "1a", 0, 0, 0], ["Cl", "1b", 0.5, 0.5, 0.5]], "relaxed_in": "PBE0", "starting_structure": "a measured one from the Crystallography Open Database"}, "notes_on_the_results": {"notes": ["Optical vibrations at Γ in cm⁻¹: 27 (×3). Its kinetic energy is 85% Cl and 15% Tl. In a polar crystal these are the transverse frequencies.", "Each element's frequency in cm⁻¹, if one of its atoms moved in every primitive cell, all in step, with the other atoms held, as a root mean square over sites and directions: Tl 10 and Cl 25. That leaves out the forces between an atom and its own copies, the nearest 3.9 Å away, so an atom that moved alone could be far faster. The root mean square of all the frequencies at Γ, with the three acoustic ones as zero, is 19 cm⁻¹."]}, "run_times": {"this_calculation": ["Our DFT code, PBE0 DFPT Γ-point phonons with their ground state (2 atoms, 256 k-points): 31 s on 16 vCPUs (Intel Xeon)."]}}